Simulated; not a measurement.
{"formula": "YPt4CuGa2", "space_group": "R-3m", "property": "orbital make-up of the electronic states", "method": {"name": "r²SCAN, with Löwdin's projections of the states", "program": "our DFT code", "known_error": "In our tests on 61 crystals, our DFT code and VASP agreed within 0.05 eV on a centre and 1 point on a share nine times in ten, but another choice of orbitals often changes a share by 10 to 60% of itself, and typically moves a centre by 0.1 eV, or by 0.3 for an early metal's d and 0.7 for a metal's p."}, "notes": ["Our DFT code projects the states on free atoms' orbitals, made orthogonal by Löwdin's method, and our own script averages over energy, so counts and shares are approximate.", "A shell's centre is the mean energy of the middle 80% of its filled states, over all its element's atoms, and its marks are the means around their 10% and 90% points. Its count includes its share of the bonds, so a formally empty shell has one too.", "Energies are from the Fermi level, and states are counted down to −12 eV, or −17 for Y 4d, Ga 4s and Ga 4p. A shell may have gaps between its marks, so its centre is a mean and needn't be a level. Weight in a distant band can pull a mark far out, and the centre too.", "Densities of states are of both spins, and are converged to about 5%, except beside narrow peaks and in dips. Those at the Fermi level are averaged over about 0.1 eV, so beside a steep edge they take in its tail.", "The rest of the states lies in shells that aren't named, such as most elements' outer s, or in no orbital, as between the atoms. Most metals' empty p shells aren't projected on, so their neighbours' counts and shares take in part of that weight.", "The d shell of Y is wide enough to take in part of the neighbours' states, so its weight in the filled states and at the Fermi level can be too high.", "These states are calculated without spin–orbit coupling, which would split Pt 5d."], "structure": {"cell": {"a": 4.243, "c": 25.555}, "sites": [["Y", "3a", 0, 0, 0], ["Pt", "6c", 0, 0, 0.1329], ["Pt", "6c", 0, 0, 0.4021], ["Cu", "3b", 0, 0, 0.5], ["Ga", "6c", 0, 0, 0.2408]], "relaxed_in": "r²SCAN", "starting_structure": "a calculated one from the Alexandria database"}, "values": {"filled_shells": {"Y 4d": {"electrons_per_atom": 1.9, "centre_eV": -2.41, "lower_mark_eV": -6.1, "upper_mark_eV": -0.3}, "Pt 5d": {"electrons_per_atom": 9.1, "centre_eV": -3.41, "lower_mark_eV": -5.5, "upper_mark_eV": -1.4}, "Cu 3d": {"electrons_per_atom": 9.7, "centre_eV": -2.67, "lower_mark_eV": -4.7, "upper_mark_eV": -1.3}, "Ga 4s": {"electrons_per_atom": 1.2, "centre_eV": -7.39, "lower_mark_eV": -9.4, "upper_mark_eV": -2.0}, "Ga 4p": {"electrons_per_atom": 2.3, "centre_eV": -4.08, "lower_mark_eV": -6.9, "upper_mark_eV": -0.7}}, "states_at_the_fermi_level_per_eV_per_atom": 0.35, "mean_states_per_eV_per_atom_in_ranges_from_the_fermi_level": {"−1.5 to 0 eV": 0.68, "−0.3 to 0 eV": 0.47, "0 to 0.3 eV": 0.38, "0 to 1.5 eV": 0.31}, "shares_at_the_fermi_level_percent": {"Pt 5d": 30, "Ga 4p": 23, "Y 4d": 17, "Cu 3d": 5, "Ga 4s": 3, "the rest": 21}, "states_at_the_fermi_level_per_eV_per_atom_of_its_element": {"Y 4d": 0.47, "Pt 5d": 0.21, "Cu 3d": 0.15, "Ga 4s": 0.044, "Ga 4p": 0.32}}, "ground_state": {"method": "r²SCAN", "program": "our DFT code", "energy_above_hull_meV_per_atom": 84, "magnetic_order": "none"}, "notes_on_the_results": {"notes": ["Within 1.5 eV of the Fermi level the density of states, per eV and atom and averaged over about 0.1 eV, is highest (1.28) at −1.45 eV. Within 1.5 eV of the Fermi level it is lowest (0.21) at +0.85 eV."]}, "run_times": {"this_property": ["Our DFT code, r²SCAN single point with density of states (8 atoms, 10×10×10 k-mesh, 18×18×18 k-mesh for the density of states): 41 s on 16 vCPUs (Intel Xeon)."]}}